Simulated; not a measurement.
{"reaction": "[Ce(H₂O)₈]³⁺ + H₂P₂O₇²⁻ ⇌ [Ce(H₂P₂O₇)(H₂O)₇]⁺ + H₂O", "what": "Binding of H₂P₂O₇²⁻, to give Ce(III) with 1 × pyrophosphate, at a net charge of +1", "ligand": {"name": "pyrophosphate", "as_a_neutral_molecule": "H₄P₂O₇", "SMILES_without_its_movable_protons,_and_with_its_donors_numbered": "[O-:1]P([O-:2])(=[O:3])OP([O-:4])([O-:5])=[O:6]"}, "about": "An equilibrium in water at 25 °C and infinite dilution, of the sort that decides what wet etches, cleans and polishes dissolve and keep in solution. A complex here has one central atom, and is given in its lowest form found, with whatever number of bound waters that has. Ions and ligands are crossed to fill series, so many of these species would really precipitate, polymerise or react further, or form too slowly to be seen, and none of that is considered.", "series": ["Binding of H₂P₂O₇²⁻, to give M(III) with 1 × pyrophosphate, at a net charge of +1", "Binding of L, with a charge of −2, to give Ce(III) with 1 × L, at a net charge of +1", "Binding of H₂P₂O₇²⁻, to give Ce(III) with n × pyrophosphate, at a net charge of +3 − 2n"], "method": {"solvent": "There are two models of the water, both inside a continuum. The fuller one gives each solute 12 explicit outer waters, beyond any that are bound to its centre. The other has no outer waters. The continuum has no hydrogen bonds, and hydrates small or highly charged ions too weakly, so without outer waters a reaction that neutralises charge is often too favourable by many powers of ten.", "structures": "The learned potential OrbMol-v2, with a cheap continuum and corrections from DFT, searched the number of bound waters, the donors, the protons' places, the shape and the conformation. The lowest forms were then relaxed in B3LYP-D4 by PySCF, in C-PCM water with SMD's radii, with def2-SVP on H to F, def2-TZVP on heavier atoms (less the main groups' f functions), and diffuse functions on N, chalcogens and halogens. They were ranked by their free energy in ωB97M-V, the main method, less 8 kJ/mol for each bound water, which is our estimate of its gain from outer waters. The lowest was given outer waters, as were any close second and any likely form with one or two more bound waters, which may last only among outer ones. The lowest of those was then taken, by that method and the potential's vibrations, or by DFT's own where those were in doubt. It's used in every method. The model with no outer waters uses the form from which that cluster was begun, which needn't be its own lowest. Except under its clusters, a species is described below as it is with no outer waters.", "outer_waters": "The learned potential searched about 250 arrangements of the outer waters on that form, and B3LYP-D4 relaxed the whole of the likeliest cluster in which the solute keeps its protons and ligands. Its vibrations are from one-sided differences of DFT's forces, less the potential's estimate of their anharmonic error. A solute X has the chemical potential of X(H₂O)₁₂, less that of (H₂O)₁₂ at a twelfth of the liquid's concentration. One minimum so stands for the liquid's many arrangements. Bound waters may come off as it relaxes, which leaves more than 12 outer ones, and those further ones are subtracted at water's own chemical potential. The solute's conformation isn't searched again among the waters, so it may keep an inner hydrogen bond that they would really open. A free ligand, or an ion with only water's ligands, usually has the mean of two or three independent searches. Any CCSD(T) value with outer waters is ωB97M-V's, plus what CCSD(T) changes in the reaction without them, in which each proton is for this counted as H₃O⁺ less H₂O. There is none if a species has another form among the waters.", "free_energies": "All methods share the terms for nuclear motion: a rigid rotor with B3LYP-D4's unscaled harmonic vibrations, from differences of its forces, with Grimme's free-rotor entropy for modes under about 100 cm⁻¹. Small imaginary wavenumbers, which waters' nearly free turns often give, count as real. The terms include the spin's multiplicity and the symmetry number, which for a complex and its clusters is that of its donors on the nearest ideal polyhedron, halved if it's chiral and its ligand isn't. A linear complex has the whole molecule's, if that is larger. Other forms, conformers and orbital degeneracy aren't counted. Solutes are at 1 mol/L, and water is the pure liquid.", "stand_ins": "So it searched again, with a closed-shell element standing in for the centre, for the forms and outer waters of [Ce(H₂O)₈]³⁺, and for the forms and outer waters of [Ce(H₂P₂O₇)(H₂O)₇]⁺. DFT relaxed both results with the real element, and the second was taken if it was clearly lower or a new form.", "open_forms": "Where one of the free ligand's lowest forms was closed by a hydrogen bond from an acidic OH, its open conformers were searched too, and the lowest was also given outer waters, unless it lay far higher.", "energies": "Final energies are single points by PySCF, in the def2-TZVPD basis with density fitting, in SMD's continuum of water at 25 °C, with SMD18's radii for Br and I and at least 2 Å for each metal. Elements past Kr have def2's scalar-relativistic core potentials, and there is no other relativity, no spin–orbit coupling and no counterpoise correction. The second continuum is C-PCM, with 1.2 times the van der Waals radii (1.32 Å for H, and at least 2.4 Å for metals) and no surface tensions. The values in a vacuum are on the same structures. There most ions with two or more negative charges don't bind their last electrons, which only the basis holds in. Ce has def2-TZVP, with no diffuse functions. Open shells are unrestricted. Several fillings of the centre's open shell were tried where its levels lie close. ", "water": "With outer waters, a water molecule's chemical potential is the step from (H₂O)₁₂ to (H₂O)₁₃, by the means of about 16 searches of each. Without them, it's that of one molecule in the continuum, at 55.34 mol/L.", "properties": "Charges, spins and Wiberg's bond orders are of ωB97M-V's orbitals in SMD, in intrinsic atomic orbitals that are built on the free atoms' Hartree–Fock orbitals. The frontier levels are that calculation's too, where the lowest empty one is often a diffuse state, and the dipole is about the centre of mass.", "tests": "Of 464 species that were searched again with twice the starts, 13 came out over 14 kJ/mol lower with outer waters, which is 2.5 powers of ten in a constant, and 13 as much higher. The largest fall was 25 kJ/mol. Of 925 searches of outer waters on ions that had several, 1 ended over 25 kJ/mol above their middle one, or the lower of two. Such a stray is left out, but wouldn't be noticed in a complex with a ligand, which nearly always has only one. In 189 reactions with no outer waters, ωB97M-V/def2-QZVPPD was 2.9 kJ/mol from the main method on average (4.2% of their free energies' mean size). In 189 reactions with no outer waters, ωB97M-V by Psi4 was 0.9 kJ/mol from the main method on average (1.3% of their free energies' mean size).", "runs": "The runs below include those on rival forms, whose warnings needn't apply to the forms that are used."}, "results": [{"model": "with 12 outer waters", "equation": "[Ce(H₂O)₈]³⁺ + H₂P₂O₇²⁻ ⇌ [Ce(H₂P₂O₇)(H₂O)₇]⁺ + H₂O", "known_error": "Against 553 binding constants that were measured, or follow from measured constants, ωB97M-V's values with 12 outer waters were 2.5 powers of ten off on average (50% of their mean size), with a mean error of +1.8. The other methods' average misses were: PBE0-D3(BJ) 3.3, r²SCAN-D4 2.9, CCSD(T) 2.5 (on 131). Between like-charged cases that differ only in the ion or the ligand, the 2741 changes were off by 67% of their measured mean size, and 92% of the 1754 of a power of ten or more had the right sign. Within one oxidation state, the 2708 changes were off by 67% of their measured mean size, and 92% of the 1736 of a power of ten or more had the right sign. The check of ωB97M-V, whose marks were 2 powers of ten, 50% and 85%, was missed. For the 172 with a ligand that we class, like this one, as binding by two donors, the mean error was +2.3, with a standard deviation of 1.8. For the 22 with this case's charges, the mean error was +1.6, with a standard deviation of 1.7. For the 12 with this ion, the mean error was +1.8, with a standard deviation of 2.0. For the 2 with this ligand, the mean error was +4.5.", "scatter": "Independent searches of one solute's outer waters scatter by about 6 kJ/mol, which here is a standard deviation of about 1.4 in the value.", "log₁₀ K of binding": {"ωB97M-V": 4.3, "PBE0-D3(BJ)": 3.5, "r²SCAN-D4": 3.8}, "agreement": "The 3 methods agree in sign, and span 0.8, or 19% of ωB97M-V's value. They share the structures and the model of the water, whose errors aren't in that spread."}, {"model": "with no outer waters", "equation": "[Ce(H₂O)₈]³⁺ + H₂P₂O₇²⁻ ⇌ [Ce(H₂P₂O₇)(H₂O)₇]⁺ + H₂O", "known_error": "Against 553 binding constants that were measured, or follow from measured constants, ωB97M-V's values with no outer waters were 9.3 powers of ten off on average (185% of their mean size), with a mean error of +9.3. The other methods' average misses were: PBE0-D3(BJ) 10.0, r²SCAN-D4 10.1, LC-ωPBE-D3(BJ) 10.4, CCSD(T) 9.1 (on 188). Between like-charged cases that differ only in the ion or the ligand, the 2741 changes were off by 121% of their measured mean size, and 93% of the 1754 of a power of ten or more had the right sign. Within one oxidation state, the 2708 changes were off by 120% of their measured mean size, and 93% of the 1736 of a power of ten or more had the right sign. The check of ωB97M-V, whose marks were 2 powers of ten, 50% and 85%, was missed. For the 172 with a ligand that we class, like this one, as binding by two donors, the mean error was +9.8, with a standard deviation of 4.6. For the 22 with this case's charges, the mean error was +14.4, with a standard deviation of 6.3. For the 12 with this ion, the mean error was +8.8, with a standard deviation of 4.4. For the 2 with this ligand, the mean error was +19.2.", "log₁₀ K of binding": {"ωB97M-V": 14.3, "PBE0-D3(BJ)": 14.2, "r²SCAN-D4": 15.0, "LC-ωPBE-D3(BJ)": 13.7}, "agreement": "The 4 methods agree in sign, and span 1.3, or 9% of ωB97M-V's value. They share the structures and the model of the water, whose errors aren't in that spread.", "in_another_continuum": {"ωB97M-V in C-PCM": 27.5}}], "free_energy's_parts_kJ_per_mol": {"ωB97M-V energy in a vacuum": -2330.9, "ωB97M-V SMD solvation": 2206.3, "B3LYP-D4 nuclear motion, with spin and symmetry": 43.0, "total with no outer waters": -81.6, "ωB97M-V change to the model with outer waters": 57.1, "total with 12 outer waters": -24.5}, "species": [{"species": "[Ce(H₂O)₈]³⁺", "spin": "doublet", "spins_tried": ["doublet"], "ωB97M-V_⟨S²⟩": 0.75, "coordination_number": 8, "shape": "square antiprismatic", "bonds_to_the_centre": [{"donor": "H₂O", "B3LYP-D4_lengths_Å": [2.553, 2.557, 2.558, 2.562, 2.57, 2.571, 2.587, 2.587], "ωB97M-V_bond_orders": [0.32, 0.32, 0.32, 0.32, 0.31, 0.31, 0.3, 0.3]}], "ωB97M-V_charges_e": {"Ce": 1.59, "H₂O, on average": 0.18}, "ωB97M-V_spin_on_the_centre": 1.0, "most_positive_proton": {"on": "O", "ωB97M-V_charge_e": 0.432, "B3LYP-D4_bond_length_Å": 0.971}, "ωB97M-V_levels_eV": {"highest filled": -9.406, "lowest empty": 0.148}, "ωB97M-V_dipole_D": 0.64, "ωB97M-V_SMD_solvation_energy_kJ_per_mol": -1853.2, "B3LYP-D4_zero_point_energy_kJ_per_mol": 493.0, "symmetry_number": 8, "searched": {"relaxations by the learned potential": 528, "constitutions ranked by DFT": 22, "forms that DFT began to relax": 13}, "other_forms": [{"form": "[Ce(H₂O)₉]³⁺", "spin": "doublet", "shape": "tricapped trigonal prismatic", "donors": {"H₂O": 9}, "free_energy_above_it_with_no_outer_waters_kJ_per_mol": {"ωB97M-V": -2.5, "PBE0-D3(BJ)": 3.0, "r²SCAN-D4": -5.6, "LC-ωPBE-D3(BJ)": 4.5}}, {"form": "[Ce(H₂O)₇]³⁺", "spin": "doublet", "shape": "capped octahedral", "donors": {"H₂O": 7}, "free_energy_above_it_with_no_outer_waters_kJ_per_mol": {"ωB97M-V": 10.2, "PBE0-D3(BJ)": 6.1, "r²SCAN-D4": 14.4, "LC-ωPBE-D3(BJ)": 4.2}}], "forms_compared_with_outer_waters": {"about": "Each is from its own search, and as DFT left it. ", "forms": [{"form": "[Ce(H₂O)₈]³⁺", "spin": "doublet", "shape": "square antiprismatic", "donors": {"H₂O": 8}}, {"form": "[Ce(H₂O)₉]³⁺", "spin": "doublet", "shape": "capped square antiprismatic", "donors": {"H₂O": 9}}]}, "its_clusters_with_outer_waters": [{"hydrogen_bonds_given_to_the_outer_waters": 15, "hydrogen_bonds_taken_from_them": 6, "ωB97M-V_charge_on_them_e": 0.63, "B3LYP-D4_bonds_to_the_centre_Å": {"H₂O": [2.527, 2.54, 2.597, 2.598, 2.6, 2.601, 2.615, 2.618]}, "ωB97M-V_chemical_potential_less_that_with_no_outer_waters_kJ_per_mol": -4.1}, {"hydrogen_bonds_given_to_the_outer_waters": 15, "hydrogen_bonds_taken_from_them": 2, "ωB97M-V_charge_on_them_e": 0.85, "B3LYP-D4_bonds_to_the_centre_Å": {"H₂O": [2.527, 2.531, 2.538, 2.554, 2.568, 2.568, 2.625, 2.665]}, "ωB97M-V_chemical_potential_less_that_with_no_outer_waters_kJ_per_mol": -20.2}]}, {"species": "H₂P₂O₇²⁻", "spin": "singlet", "the_ligands'_movable_protons_are_on": {"phosphoryl O": 2}, "most_positive_proton": {"on": "O", "ωB97M-V_charge_e": 0.428, "B3LYP-D4_bond_length_Å": 0.972}, "ωB97M-V_most_negative_donor's_charge_e": -1.14, "ωB97M-V_levels_eV": {"highest filled": -9.952, "lowest empty": 0.912}, "ωB97M-V_dipole_D": 10.64, "ωB97M-V_SMD_solvation_energy_kJ_per_mol": -898.4, "B3LYP-D4_zero_point_energy_kJ_per_mol": 131.8, "symmetry_number": 2, "searched": {"relaxations by the learned potential": 440, "constitutions ranked by DFT": 2, "forms that DFT began to relax": 4}, "other_forms": [{"form": "H₂P₂O₇²⁻", "spin": "singlet", "the_ligands'_movable_protons_are_on": {"phosphoryl O": 2}, "conformation": "closed by a hydrogen bond from an acidic OH to another of its oxygens", "free_energy_above_it_with_no_outer_waters_kJ_per_mol": {"ωB97M-V": -12.5, "PBE0-D3(BJ)": -14.8, "r²SCAN-D4": -15.2, "LC-ωPBE-D3(BJ)": -12.5}}], "forms_compared_with_outer_waters": {"about": "Each is from its own search, and as DFT left it. Their free energies are by ωB97M-V and the learned potential's vibrations, and are unsure by about 10 kJ/mol. ", "forms": [{"form": "H₂P₂O₇²⁻", "spin": "singlet", "the_ligands'_movable_protons_are_on": {"phosphoryl O": 2}, "free_energy_kJ_per_mol": 0}, {"form": "H₂P₂O₇²⁻", "spin": "singlet", "the_ligands'_movable_protons_are_on": {"phosphoryl O": 2}, "conformation": "closed by a hydrogen bond from an acidic OH to another of its oxygens", "free_energy_kJ_per_mol": 14}]}, "its_clusters_with_outer_waters": [{"hydrogen_bonds_given_to_the_outer_waters": 2, "hydrogen_bonds_taken_from_them": 11, "ωB97M-V_charge_on_them_e": -0.43, "ωB97M-V_chemical_potential_less_that_with_no_outer_waters_kJ_per_mol": -61.5}, {"hydrogen_bonds_given_to_the_outer_waters": 2, "hydrogen_bonds_taken_from_them": 11, "ωB97M-V_charge_on_them_e": -0.42, "ωB97M-V_chemical_potential_less_that_with_no_outer_waters_kJ_per_mol": -47.9}, {"hydrogen_bonds_given_to_the_outer_waters": 2, "hydrogen_bonds_taken_from_them": 12, "ωB97M-V_charge_on_them_e": -0.45, "ωB97M-V_chemical_potential_less_that_with_no_outer_waters_kJ_per_mol": -57.3}]}, {"species": "[Ce(H₂P₂O₇)(H₂O)₇]⁺", "spin": "doublet", "spins_tried": ["doublet"], "ωB97M-V_⟨S²⟩": 0.75, "coordination_number": 9, "shape": "capped square antiprismatic", "bonds_to_the_centre": [{"donor": "phosphoryl O of H₂P₂O₇", "B3LYP-D4_lengths_Å": [2.473, 2.52], "ωB97M-V_bond_orders": [0.42, 0.37]}, {"donor": "H₂O", "B3LYP-D4_lengths_Å": [2.612, 2.617, 2.63, 2.631, 2.633, 2.638, 2.664], "ωB97M-V_bond_orders": [0.28, 0.29, 0.27, 0.27, 0.28, 0.27, 0.26]}], "ωB97M-V_charges_e": {"Ce": 1.43, "H₂P₂O₇": -1.36, "H₂O, on average": 0.13}, "ωB97M-V_spin_on_the_centre": 1.01, "the_ligands'_movable_protons_are_on": {"phosphoryl O": 2}, "most_positive_proton": {"on": "O", "ωB97M-V_charge_e": 0.44, "B3LYP-D4_bond_length_Å": 0.973}, "ωB97M-V_levels_eV": {"highest filled": -8.965, "lowest empty": 0.308}, "ωB97M-V_dipole_D": 26.85, "ωB97M-V_SMD_solvation_energy_kJ_per_mol": -514.5, "B3LYP-D4_zero_point_energy_kJ_per_mol": 578.4, "symmetry_number": 0.5, "searched": {"relaxations by the learned potential": 912, "constitutions ranked by DFT": 98, "forms that DFT began to relax": 23}, "other_forms": [{"form": "[Ce(H₂P₂O₇)(H₂O)₆]⁺", "spin": "doublet", "shape": "square antiprismatic", "donors": {"phosphoryl O of H₂P₂O₇": 2, "H₂O": 6}, "the_ligands'_movable_protons_are_on": {"phosphoryl O": 2}, "free_energy_above_it_with_no_outer_waters_kJ_per_mol": {"ωB97M-V": 3.6, "PBE0-D3(BJ)": -3.2, "r²SCAN-D4": 6.2, "LC-ωPBE-D3(BJ)": -5.4}}, {"form": "[Ce(H₂P₂O₇)(H₂O)₇]⁺", "spin": "doublet", "shape": "dodecahedral", "donors": {"phosphoryl O of H₂P₂O₇": 1, "H₂O": 7}, "the_ligands'_movable_protons_are_on": {"phosphoryl O": 2}, "free_energy_above_it_with_no_outer_waters_kJ_per_mol": {"ωB97M-V": 14.7, "PBE0-D3(BJ)": 4.1, "r²SCAN-D4": 9.7, "LC-ωPBE-D3(BJ)": 7.8}}], "B3LYP-D4_harmonic_wavenumbers_cm⁻¹": "9 33 48 55 62 74 82 87 92 97 104 116 118 121 124 129 136 138 142 144 158 172 176 183 189 197 201 207 214 216 226 233 246 268 284 293 298 305 312 321 327 333 359 386 390 392 406 414 441 450 463 464 476 480 494 498 516 570 703 798 822 846 889 931 994 1003 1057 1086 1176 1198 1559 1563 1565 1566 1569 1595 1598 3338 3392 3722 3728 3743 3752 3756 3759 3760 3808 3812 3820 3822 3833 3838 3842", "B3LYP-D4_atoms_Å": "Ce 0.000 0.000 0.000; O 1.527 1.937 -0.183; P 1.529 3.075 -1.173; O 0.279 3.872 -1.310; O 2.730 4.079 -0.902; O 1.946 2.449 -2.617; P 1.519 0.988 -3.164; O 0.260 0.584 -2.437; O 1.204 1.402 -4.672; O 2.670 0.041 -3.073; O -0.266 -2.297 1.254; O -0.894 -1.826 -1.669; O 2.094 -1.379 -0.803; O -1.597 2.013 -0.497; O -0.729 0.965 2.315; O -2.558 -0.512 0.542; O 1.892 -0.313 1.813; H 3.593 3.656 -0.746; H 1.201 0.653 -5.293; H 2.406 -0.965 -1.648; H 0.487 -2.482 1.838; H -0.318 -3.060 0.657; H -1.854 -1.954 -1.634; H -0.724 -1.355 -2.503; H 1.869 -2.294 -1.029; H -1.046 2.781 -0.787; H -2.085 2.319 0.282; H -1.660 0.727 2.459; H -0.253 0.611 3.082; H -3.186 -0.271 -0.158; H -2.713 -1.454 0.711; H 2.582 -0.732 1.270; H 2.272 0.534 2.093", "its_clusters_with_outer_waters": [{"hydrogen_bonds_given_to_the_outer_waters": 10, "hydrogen_bonds_taken_from_them": 7, "ωB97M-V_charge_on_them_e": 0.36, "B3LYP-D4_bonds_to_the_centre_Å": {"phosphoryl O of H₂P₂O₇": [2.527, 2.584], "H₂O": [2.581, 2.59, 2.608, 2.64, 2.671, 2.681, 2.685]}, "ωB97M-V_chemical_potential_less_that_with_no_outer_waters_kJ_per_mol": -19.6}], "the_first_cluster's_B3LYP-D4_atoms_Å": "Ce 0.000 0.000 0.000; O 1.622 1.910 -0.330; P 1.598 3.189 -1.148; O 0.555 4.191 -0.792; O 3.023 3.847 -1.188; O 1.371 2.735 -2.699; P 1.236 1.232 -3.255; O 0.099 0.560 -2.520; O 0.863 1.545 -4.745; O 2.564 0.523 -3.127; O -0.306 -2.261 1.206; O -0.820 -1.835 -1.662; O 2.119 -1.229 -1.066; O -1.381 2.294 -0.138; O -0.198 0.971 2.393; O -2.568 -0.297 0.533; O 2.056 -0.602 1.619; H 3.735 3.204 -1.561; H 0.883 0.739 -5.376; H 2.391 -0.647 -1.818; H 0.003 -2.294 2.139; H -1.206 -2.653 1.189; H -1.740 -2.189 -1.701; H -0.687 -1.332 -2.483; H 1.825 -2.055 -1.478; H -0.813 3.090 -0.244; H -1.911 2.415 0.679; H -1.107 1.328 2.545; H -0.044 0.313 3.088; H -3.167 -0.163 -0.241; H -2.762 -1.214 0.829; H 2.567 -1.106 0.961; H 2.596 0.208 1.793; O 4.656 2.104 -2.162; H 5.042 1.646 -1.374; H 4.003 1.473 -2.545; O 1.010 -0.500 -6.308; H 0.198 -1.030 -6.310; H 1.684 -1.045 -5.823; O -4.139 -0.097 -1.728; H -5.028 0.286 -1.694; H -3.556 0.576 -2.180; O 2.960 -1.625 -4.785; H 2.720 -2.428 -4.298; H 2.872 -0.892 -4.129; O -2.744 1.855 2.213; H -2.971 1.020 1.746; H -3.514 2.116 2.770; O 1.022 -2.123 3.640; H 1.531 -1.504 3.067; H 0.654 -1.574 4.349; O -4.859 2.695 3.772; H -5.718 2.347 3.485; H -4.787 2.424 4.702; O -3.426 -2.708 -1.710; H -3.761 -3.264 -2.429; H -3.826 -1.811 -1.830; O -2.399 1.719 -2.645; H -1.557 1.239 -2.815; H -2.217 2.086 -1.751; O 3.438 1.715 1.644; H 3.384 2.410 2.318; H 2.780 1.950 0.942; O 5.650 1.045 0.156; H 5.712 0.078 0.189; H 4.908 1.276 0.764; O -2.939 -3.012 0.946; H -3.594 -3.453 1.507; H -3.246 -3.104 0.013"}], "run_times": ["a search by a learned potential (OrbMol-v2, with a cheap continuum), with single points by B3LYP-D4 in C-PCM water in PySCF, 2 runs (3 to 31 atoms): 18 to 640 s each on 8 vCPUs (AMD EPYC).", "relaxation of the likeliest forms by B3LYP-D4 in C-PCM water, in PySCF, 4 runs (27 to 31 atoms): 551 to 3,900 s each on 16 vCPUs (Intel Xeon).", "a search by a learned potential (OrbMol-v2, with a cheap continuum), with single points and forces by B3LYP-D4 in C-PCM water in PySCF (31 atoms): 680 s on 8 vCPUs (AMD EPYC).", "a search by a learned potential (OrbMol-v2, with a cheap continuum and a closed-shell stand-in for the centre), with single points by B3LYP-D4 in C-PCM water in PySCF (28 atoms): 506 s on 8 vCPUs (AMD EPYC).", "a search by a learned potential (OrbMol-v2, with a cheap continuum and a closed-shell stand-in for the centre), with single points and forces by B3LYP-D4 in C-PCM water in PySCF (28 atoms): 740 s on 8 vCPUs (AMD EPYC).", "relaxation of the likeliest forms by B3LYP-D4 in C-PCM water, in PySCF, 3 runs (11 to 19 atoms): 53 to 372 s each on 8 vCPUs (AMD EPYC).", "relaxation of the likeliest forms by B3LYP-D4 in C-PCM water, in PySCF (3 atoms): 17 s on 4 vCPUs (AMD EPYC).", "vibrations by B3LYP-D4 in C-PCM water, in PySCF (3 atoms): 5 s on 4 vCPUs (AMD EPYC).", "def2-TZVPD single points in PySCF, in four functionals in SMD water, and in ωB97M-V also in C-PCM and a vacuum, 7 runs (3 to 25 atoms): 11 to 1,155 s each on 4 vCPUs (AMD EPYC, Intel Xeon).", "def2-TZVPD single points in PySCF, in four functionals in SMD water, and in ωB97M-V also in C-PCM and a vacuum, 8 runs (24 to 30 atoms): 748 to 2,325 s each on 8 vCPUs (AMD EPYC, Intel Xeon).", "vibrations by B3LYP-D4 in C-PCM water, in PySCF, 8 runs (28 to 33 atoms): 786 to 1,716 s each on 32 vCPUs (AMD EPYC, Intel Xeon).", "vibrations by B3LYP-D4 in C-PCM water, in PySCF, 4 runs (11 to 25 atoms): 110 to 1,107 s each on 16 vCPUs (AMD EPYC).", "a search of outer waters by a learned potential (OrbMol-v2, with a cheap continuum), 11 runs (47 to 69 atoms): 605 to 1,706 s each on 32 vCPUs (AMD EPYC, Intel Xeon).", "relaxation with outer waters by B3LYP-D4 in C-PCM water, in PySCF, 10 runs (61 to 69 atoms): 1,302 to 4,844 s each on 32 vCPUs (AMD EPYC, Intel Xeon).", "a search of outer waters by a learned potential (OrbMol-v2, with a cheap continuum), with a closed-shell stand-in for the centre, 5 runs (61 to 69 atoms): 1,528 to 2,475 s each on 32 vCPUs (AMD EPYC, Intel Xeon).", "def2-TZVPD single points in PySCF, in three functionals in SMD water, 4 runs (61 to 64 atoms): 1,321 to 1,954 s each on 32 vCPUs (AMD EPYC, Intel Xeon).", "vibrations with outer waters by B3LYP-D4 in C-PCM water, in PySCF, 26 runs (47 to 69 atoms): 1,202 to 5,963 s each on 32 vCPUs (AMD EPYC, Intel Xeon).", "a search by a learned potential (OrbMol-v2, with a cheap continuum), with single points by B3LYP-D4 in C-PCM water in PySCF, 2 runs (11 to 33 atoms): 107 to 1,267 s each on 16 vCPUs (AMD EPYC, Intel Xeon).", "a search by a learned potential (OrbMol-v2, with a cheap continuum), with single points and forces by B3LYP-D4 in C-PCM water in PySCF, 2 runs (11 to 36 atoms): 88 to 4,404 s each on 16 vCPUs (AMD EPYC).", "relaxation with outer waters by B3LYP-D4 in C-PCM water, in PySCF, 6 runs (47 atoms): 502 to 1,093 s each on 16 vCPUs (AMD EPYC).", "def2-TZVPD single points in PySCF, in three functionals in SMD water, 6 runs (47 atoms): 880 to 1,023 s each on 16 vCPUs (AMD EPYC, Intel Xeon).", "relaxation of the likeliest forms by B3LYP-D4 in C-PCM water, in PySCF, 3 runs (33 to 36 atoms): 2,823 to 6,294 s each on 32 vCPUs (AMD EPYC, Intel Xeon).", "a search by a learned potential (OrbMol-v2, with a cheap continuum and a closed-shell stand-in for the centre), with single points by B3LYP-D4 in C-PCM water in PySCF (36 atoms): 3,568 s on 16 vCPUs (AMD EPYC).", "a search by a learned potential (OrbMol-v2, with a cheap continuum and a closed-shell stand-in for the centre), with single points and forces by B3LYP-D4 in C-PCM water in PySCF (36 atoms): 4,467 s on 16 vCPUs (AMD EPYC).", "def2-TZVPD single points in PySCF, in four functionals in SMD water, and in ωB97M-V also in C-PCM and a vacuum, 5 runs (33 to 36 atoms): 945 to 1,730 s each on 16 vCPUs (AMD EPYC).", "def2-TZVPD single points in PySCF, in three functionals in SMD water (69 atoms): 1,838 s on 60 vCPUs (Intel Xeon)."]}